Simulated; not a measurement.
{"formula": "RbYTe4", "space_group": "P4/nbm", "property": "band gap", "method": {"name": "HSE06, without phonons or spin–orbit coupling, but for the values that name the coupling", "program": "dft", "known_error": "In our tests on 27 semiconductors to which it gave under 1 eV, HSE06 missed the measured gap by 0.2 eV on average."}, "notes": ["HSE06's band edges were sought on its k-mesh, at points where the ground state's bands lie at or near their edges, and where its own levels pointed to a narrower gap. So a place that symmetry doesn't fix is usually taken from those bands, and is only rough.", "The change that spin–orbit coupling makes to the gap is from HSE06 made self-consistent with it.", "Coordinates of k are in the reciprocal axes of the conventional cell."], "values": {"band_gap_eV": 0.69, "gap_type": "indirect", "valence_top_at": "Γ", "conduction_bottom_at": "near k = (0.29, 0.29, 0)", "least_direct_gap_eV": 1.57, "least_direct_gap_at": "Γ", "band_gap_with_spin_orbit_eV": 0.64, "least_direct_gap_with_spin_orbit_eV": 1.52}, "structure": {"origin_choice": 2, "cell": {"a": 6.848, "c": 8.968}, "sites": [["Rb", "2a", 0.25, 0.25, 0], ["Y", "2b", 0.25, 0.25, 0.5], ["Te", "8m", 0.1055, 0.8945, 0.2965]], "relaxed_in": "r²SCAN+rVV10", "starting_structure": "a calculated one from the Alexandria database"}, "ground_state": {"method": "r²SCAN+rVV10", "program": "dft", "energy_above_hull_meV_per_atom": 0, "band_gap_eV": 0.35, "band_gap_with_spin_orbit_eV": 0.31, "magnetic_order": "none"}, "run_times": {"this_property": ["HSE06 single point with band energies, 2 runs (12 atoms, bands at 1 k-point): 12 s (8 k-points) and 27 s (32 k-points) on 16 vCPUs (Intel Xeon).", "HSE06+SOC single point with band energies (12 atoms, 8 k-points, bands at 1 k-point): 60 s on 32 vCPUs (Intel Xeon).", "Together these used 42 vCPU-minutes."]}}